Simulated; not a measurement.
{"formula": "CsLaSiSe4", "space_group": "P2_1", "property": "electric field gradients and quadrupole couplings", "method": {"name": "r²SCAN+rVV10", "program": "dft", "known_error": "In our tests on 74 crystals, 83 quadrupole couplings of various elements lay typically 10% from the measured ones, and within 25% four times in five, though small ones can be far off."}, "notes": ["The gradients are for atoms at rest. Vzz is the tensor's principal value of largest size. A coupling is the size of eQVzz/h, for the isotope's tabulated quadrupole moment Q (Stone, IAEA, INDC(NDS)-0833, 2021). A site's number counts its element's sites in the structure's order.", "The remaining notes are on the crystal's structure and ground state.", "The gap in r²SCAN+rVV10 is typically 20 to 30% too narrow, by our tests."], "values": {"sites": {"Cs": {"Vzz_1e21_V_per_m2": 5.67, "asymmetry": 0.42, "isotope": "133Cs", "quadrupole_coupling_size_MHz": 0.47, "highest_NQR_line_MHz": 0.099}, "La": {"Vzz_1e21_V_per_m2": -6.99, "asymmetry": 0.51, "Vzz_axis": "at 43° to its shortest bond (to Se)", "isotope": "139La", "quadrupole_coupling_size_MHz": 34.8, "highest_NQR_line_MHz": 7.25}, "Si": {"Vzz_1e21_V_per_m2": -0.98, "asymmetry": 0.39}, "Se1": {"Vzz_1e21_V_per_m2": 26.8, "asymmetry": 0.25}, "Se2": {"Vzz_1e21_V_per_m2": 22.2, "asymmetry": 0.14}, "Se3": {"Vzz_1e21_V_per_m2": 22.8, "asymmetry": 0.15}, "Se4": {"Vzz_1e21_V_per_m2": 23.1, "asymmetry": 0.06}}}, "structure": {"cell": {"a": 6.723, "b": 7.081, "c": 9.772, "beta": 110.01}, "sites": [["Cs", "2a", 0.2275, 0, 0.4327], ["La", "2a", 0.2698, 0.9816, 0.9534], ["Si", "2a", 0.3018, 0.5112, 0.1789], ["Se", "2a", 0.109, 0.5074, 0.3265], ["Se", "2a", 0.0996, 0.5477, 0.9403], ["Se", "2a", 0.4604, 0.2526, 0.7775], ["Se", "2a", 0.5024, 0.2448, 0.2105]], "relaxed_in": "r²SCAN+rVV10", "starting_structure": "a calculated one from the Open Quantum Materials Database"}, "ground_state": {"method": "r²SCAN+rVV10", "program": "dft", "energy_above_hull_meV_per_atom": 0, "magnetic_order": "none"}, "run_times": {"this_property": ["r²SCAN+rVV10 single point with electric field gradients (14 atoms, 90 k-points): 19 s on 16 vCPUs (AMD EPYC)."]}}